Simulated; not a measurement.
{"material": "amorphous Zr₉₃Ta₇ oxide", "family": "amorphous high-κ oxides", "design": {"base": "Zr", "second": "Ta", "second_percent": 7, "third": null, "third_percent": 0, "fourth": null, "fourth_percent": 0, "nitrogen": 0}, "nominal_atomic_percent": {"O": 67.05, "Ta": 2.31, "Zr": 30.64}, "method": "One cell of this glass, which learned potentials quenched from the melt and DFT then relaxed. One cell's values scatter about the glass's. Springs kept the hot anions from pairing. So fast a quench leaves more disorder than a real glass has, and the composition may really crystallise or unmix. VASP then calculated the cells in r²SCAN+rVV10 at one k-point, without spin. A cell counts as relaxed if no force is over 0.15 eV/Å. A learned potential proposes how the ions follow a strain or a field, and directions in which it slides are pinned. That can leave one cell's modulus a fifth too high. The moduli are Voigt's averages, an upper bound. Neighbours are counted within 1.32 times the cation's usual distance to its three nearest anions, and their means are over the cations. The mean bond length averages each kind of bond's median. The formation energy is from the elements' crystals and molecules, whose runs had their own cutoff and k-meshes, with no correction. The electrons' responses are plain r²SCAN's. The spectrum is of independent electrons on a finer mesh, with the empty bands raised by HSE06's shift. Tauc's line is fitted where α is 30,000 to 200,000 per cm, and no gap is given where it ends well below the cells' lowest transitions. The index is at 633 nm, from ε∞ in a finite field, with that spectrum's dispersion.", "check_against_measurements": {"summary": "Against measurements on dense films and bulk glasses of oxides and oxynitrides, this method's mean error, and its root-mean-square error in a change, were: density 1% low and 5% (45 cases); Young's modulus 18% low and 21% (29 cases); index 1% high and 3% (34 cases); dielectric constant κ 3% low and 37% (76 cases); Tauc gap 13% low and 23% (31 cases, and 1 with no value). Over amorphous materials of all sorts, they were 1% high and 2% for 50 bond lengths, and 1% high and 13% for 53 coordination numbers. No formation energy or thermal conductivity was compared.", "properties": {"density": {"bar": "met", "least_change_taken_as_resolved": "12%"}, "Young's modulus": {"bar": "missed, with an error in a change of 21% (23% among films), against a bar of 11% and 64% for predicting no change", "least_change_taken_as_resolved": "26%"}, "refractive index": {"bar": "missed, with an error in a change of 4.1% among films, against a bar of 3.5% and 19% for predicting no change", "least_change_taken_as_resolved": "7%"}, "dielectric constant κ": {"bar": "missed, with an error in a change of 37% (45% among films), against a bar of 15% and 90% for predicting no change", "least_change_taken_as_resolved": "57%"}, "Tauc gap": {"bar": "missed, with an error in a change of 23%, against a bar of 9% and 39% for predicting no change", "least_change_taken_as_resolved": "26%"}, "mean bond length": {"bar": "missed, with an error in a change of 2.7% among films, against a bar of 2% and 22% for predicting no change", "least_change_taken_as_resolved": "4%"}, "mean coordination number": {"bar": "missed, with an error in a change of 13% (15% among films), against a bar of 10% and 69% for predicting no change", "least_change_taken_as_resolved": "17%"}}}, "known_limit": "In the comparison with measurements, five of nine films with much La or Zr had a calculated κ of 1.6 to 1.8 times the measured one, though two of LaLuO₃ had a third too little. So a rise in κ that comes from adding either may not be real.", "atoms_in_the_cell": {"O": 67, "Ta": 2, "Zr": 31}, "density_g_per_cm3": 5.973, "youngs_modulus_gpa": 127.849, "mean_coordination": 6.818, "mean_bond_length_angstrom": 2.13, "formation_energy_ev_per_atom": -3.632, "static_dielectric_constant": 27.251, "refractive_index": 2.25, "tauc_gap_ev": 4.749, "bulk_modulus_gpa": 139.172, "shear_modulus_gpa": 47.461, "electronic_dielectric_constant": 4.879, "hse06_gap_between_levels_at_gamma_ev": 4.632, "failures": [], "structure_from_the_learned_potential": {"cubic_cell_side_angstrom": 10.591, "positions_angstrom": {"O": [[0.319, 9.729, 7.056], [8.014, 7.104, 3.303], [5.156, 6.286, 5.073], [4.506, 8.821, 4.765], [1.43, 6.981, 6.76], [9.313, 1.254, 6.281], [4.949, 10.439, 2.645], [1.977, 0.782, 8.994], [6.456, 5.109, 1.321], [8.848, 4.824, 2.66], [3.857, 4.556, 8.672], [1.321, 5.28, 1.801], [9.121, 7.031, 9.625], [5.439, 7.54, 2.645], [3.008, 1.701, 2.847], [4.064, 5.636, 0.539], [2.158, 9.03, 5.373], [3.196, 2.038, 7.176], [1.83, 0.991, 5.157], [0.935, 3.323, 10.442], [2.978, 5.12, 6.038], [8.306, 1.914, 3.424], [1.244, 6.002, 9.306], [10.226, 6.156, 5.076], [6.064, 2.617, 0.283], [2.419, 8.673, 8.731], [7.493, 7.046, 5.88], [0.961, 3.627, 7.871], [4.82, 8.062, 10.119], [8.732, 4.736, 0.145], [4.358, 7.146, 7.538], [9.681, 5.362, 7.632], [9.078, 9.137, 5.019], [9.36, 3.669, 5.453], [4.066, 10.121, 7.105], [5.963, 0.359, 8.472], [4.88, 3.395, 5.917], [3.558, 4.092, 3.131], [6.292, 5.591, 8.76], [5.876, 2.243, 2.729], [9.426, 7.982, 7.315], [6.858, 10.28, 0.182], [4.103, 10.481, 0.193], [8.64, 0.072, 8.803], [7.155, 8.481, 8.296], [0.434, 8.201, 3.565], [9.972, 7.287, 1.545], [7.361, 7.796, 0.794], [4.561, 1.079, 4.898], [1.287, 3.438, 4.969], [6.593, 4.578, 3.764], [0.098, 9.204, 9.948], [10.3, 0.223, 3.424], [7.302, 4.705, 6.524], [6.934, 1.874, 5.827], [2.423, 9.372, 2.242], [3.469, 2.926, 0.26], [1.29, 0.874, 0.879], [6.388, 2.785, 8.144], [6.733, 9.93, 5.794], [9.212, 9.942, 1.249], [8.545, 2.069, 0.663], [0.251, 2.727, 2.698], [2.956, 6.717, 3.633], [8.874, 2.867, 8.591], [2.255, 7.723, 0.424], [7.207, 9.622, 3.164]], "Ta": [[8.164, 2.941, 6.828], [8.445, 6.239, 1.31]], "Zr": [[6.41, 8.182, 4.532], [10.266, 4.526, 9.415], [2.108, 9.834, 0.052], [2.125, 0.04, 7.078], [7.364, 1.509, 9.593], [4.979, 5.579, 2.986], [4.488, 1.504, 1.406], [2.392, 2.768, 8.994], [8.282, 5.431, 4.637], [7.961, 6.509, 7.825], [5.19, 9.028, 8.409], [7.523, 3.305, 2.047], [6.578, 0.819, 4.01], [9.219, 8.908, 2.951], [3.248, 2.862, 4.805], [3.253, 6.678, 9.555], [5.63, 9.019, 1.227], [5.073, 5.062, 6.92], [3.145, 10.238, 3.879], [5.37, 4.435, 10.191], [5.175, 1.406, 6.899], [0.85, 4.951, 6.269], [0.218, 8.182, 5.546], [8.555, 9.046, 10.131], [10.109, 1.155, 1.607], [1.904, 3.46, 1.751], [8.534, 9.892, 6.862], [0.461, 7.799, 8.618], [3.326, 7.265, 5.571], [10.443, 1.896, 4.613], [1.596, 7.198, 2.243]]}}, "structure_relaxed_by_dft": {"cubic_cell_side_angstrom": 10.582, "positions_angstrom": {"O": [[0.231, 9.9, 6.862], [7.993, 7.1, 3.308], [5.158, 6.302, 5.095], [4.519, 8.833, 4.75], [1.406, 7.018, 6.802], [9.218, 1.287, 6.259], [4.97, 10.453, 2.606], [1.962, 0.769, 8.986], [6.451, 5.157, 1.321], [8.862, 4.836, 2.66], [3.869, 4.551, 8.672], [1.315, 5.26, 1.848], [9.064, 6.97, 9.731], [5.436, 7.545, 2.672], [3.039, 1.691, 2.783], [4.01, 5.633, 0.576], [2.171, 9.042, 5.392], [3.208, 1.985, 7.157], [1.876, 1.005, 5.1], [0.947, 3.252, 10.445], [2.968, 5.186, 6.095], [8.346, 1.935, 3.362], [1.279, 5.832, 9.28], [10.212, 6.173, 5.117], [6.081, 2.642, 0.225], [2.366, 8.673, 8.678], [7.473, 7.075, 5.923], [0.937, 3.544, 7.84], [4.758, 8.024, 10.174], [8.705, 4.656, 0.19], [4.355, 7.153, 7.578], [9.713, 5.419, 7.692], [8.99, 9.031, 5.031], [9.342, 3.683, 5.428], [4.08, 10.088, 7.103], [5.995, 0.364, 8.435], [4.834, 3.395, 5.931], [3.561, 4.086, 3.14], [6.305, 5.567, 8.774], [5.9, 2.267, 2.66], [9.456, 8.035, 7.428], [6.834, 10.283, 0.166], [4.102, 10.47, 0.106], [8.654, 0.09, 8.795], [7.123, 8.47, 8.339], [0.47, 8.217, 3.591], [9.972, 7.273, 1.589], [7.363, 7.829, 0.83], [4.559, 1.072, 4.84], [1.298, 3.454, 5.013], [6.592, 4.588, 3.767], [0.061, 9.189, 9.898], [10.256, 0.2, 3.482], [7.308, 4.74, 6.524], [6.885, 1.991, 5.692], [2.531, 9.284, 2.173], [3.493, 2.93, 0.235], [1.24, 0.787, 0.898], [6.434, 2.749, 8.055], [6.723, 10.033, 5.784], [9.202, 9.917, 1.258], [8.556, 2.049, 0.644], [0.318, 2.685, 2.725], [2.965, 6.718, 3.652], [8.875, 2.871, 8.568], [2.047, 7.659, 0.313], [7.212, 9.624, 3.157]], "Ta": [[8.118, 2.947, 6.789], [8.436, 6.245, 1.269]], "Zr": [[6.438, 8.217, 4.559], [10.211, 4.36, 9.405], [2.087, 9.803, 0.015], [2.118, 0.024, 7.075], [7.375, 1.501, 9.572], [4.963, 5.591, 3.028], [4.522, 1.49, 1.341], [2.406, 2.753, 8.957], [8.281, 5.44, 4.622], [7.944, 6.523, 7.838], [5.161, 9.066, 8.487], [7.556, 3.344, 1.998], [6.599, 0.858, 3.948], [9.213, 8.874, 2.966], [3.239, 2.826, 4.785], [3.246, 6.632, 9.544], [5.622, 8.986, 1.25], [5.065, 5.071, 6.907], [3.165, 10.218, 3.845], [5.361, 4.457, 10.212], [5.207, 1.362, 6.827], [0.851, 4.975, 6.305], [0.22, 8.211, 5.578], [8.553, 9.053, 10.107], [10.068, 1.129, 1.65], [1.934, 3.452, 1.744], [8.562, 9.923, 6.857], [0.463, 7.639, 8.721], [3.325, 7.286, 5.597], [10.449, 1.915, 4.624], [1.588, 7.185, 2.242]]}}, "run_times": ["melt and quench on the learned potential PET-MAD-S 1.6 (with VASP's single points, to correct its pressure), 6 runs (97 to 101 atoms): 5,037 to 8,434 s each on 4 vCPUs (AMD EPYC).", "r²SCAN+rVV10 relaxation in VASP, 6 runs (97 to 101 atoms): 297 to 1,126 s each on 16 vCPUs (AMD EPYC, Intel Xeon).", "r²SCAN response to a field in VASP, 4 runs (97 to 100 atoms): 1,077 to 2,203 s each on 16 vCPUs (AMD EPYC, Intel Xeon).", "r²SCAN+rVV10 force constants in VASP, 4 runs (97 to 100 atoms): 565 to 849 s each on 16 vCPUs (AMD EPYC).", "r²SCAN+rVV10 elastic constants in VASP, 6 runs (97 to 101 atoms): 706 to 1,399 s each on 16 vCPUs (AMD EPYC, Intel Xeon).", "HSE06 levels in VASP, 4 runs (97 to 100 atoms): 235 to 419 s each on 16 vCPUs (AMD EPYC).", "r²SCAN optical spectrum in VASP, 4 runs (97 to 100 atoms): 890 to 1,074 s each on 16 vCPUs (AMD EPYC, Intel Xeon)."]}